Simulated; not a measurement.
{"formula": "ScFeC2", "space_group": "P4/nmm", "property": "surface energy and work function", "of": {"face": "(1 1 1)", "termination": "C, with ScC at 0.40 Å beneath it as cut"}, "method": {"name": "r²SCAN on a slab", "program": "dft", "known_error": "In our r²SCAN tests on four faces of Fe and Ni, work functions were 0.25 to 1.0 eV too low, and Fe's mean surface energy matched measurement; other magnets' are untested."}, "notes": ["The slab was started in the crystal's magnetic order, and no other was tried at the face.", "The surface stress is rough: in our test on one face of a metal, it went from 0.8 to 1.9 N/m with the mesh and the thickness.", "The moments are sizes, for each element's outermost atoms, however deep those lie. Each is within a sphere whose radius is about 0.4 of its atom's shortest bond, so a change in that bond at the face changes the value by that alone.", "The cut breaks 21.6 Sc–C (2.35 to 2.69 Å), 16.2 Sc–Sc (3.27 to 3.33 Å), 10.8 Fe–C (2.11 Å), 10.8 Sc–Fe (3.10 Å) and 5.4 Fe–Fe (2.35 Å) bonds per nm², for the two new faces together.", "The slab is bare and stoichiometric. A learned potential (PET-OMat) chose its cut and starting positions, from which r²SCAN relaxed it. A reconstruction may have been missed, and no other thickness was tried.", "The remaining notes are on the crystal's structure and ground state.", "r²SCAN puts the magnetic metals Cr, Fe and Co too low in energy beside many of their compounds, so one that has been made can seem unstable, most of all where that element is among its competing phases.", "r²SCAN can give a metal moments that are too large, or that the real one lacks, and can choose the wrong order."], "caution": "The crystal's structure or ground state is in some doubt; see the notes after the results.", "values": {"surface_energy_J_per_m2": 1.59, "work_function_eV": 3.85, "tensile_surface_stress_averaged_over_directions_N_per_m": 1.6, "outer_atoms_move_out_from_slab_middle_A": {"C": -0.23}, "moment_within_spheres_of_topmost_atoms_μB": {"Fe": 2.38}, "their_moment_within_spheres_in_the_crystal_μB": {"Fe": 2.14}}, "structure": {"origin_choice": 2, "cell": {"a": 3.328, "c": 7.491}, "sites": [["Sc", "2c", 0.25, 0.25, 0.3484], ["Fe", "2a", 0.75, 0.25, 0], ["C", "2c", 0.25, 0.25, 0.6421], ["C", "2c", 0.25, 0.25, 0.8266]], "relaxed_in": "r²SCAN", "starting_structure": "a calculated one from the Materials Project", "slab": {"atoms": 80, "thickness_A": 11.2, "surface_cell": {"a": 4.71, "b": 15.7, "gamma": 90.0}}}, "ground_state": {"method": "r²SCAN", "program": "dft", "energy_above_hull_meV_per_atom": 39, "magnetic_order": "antiferromagnetic"}, "notes_on_the_results": {"notes": ["The remaining notes are on the crystal's structure and ground state.", "Learned potentials relaxed some other structures of this formula and put them higher, and DFT didn't calculate them, so one may still be lower."]}, "run_times": {"this_property": ["The learned potential PET-OMat, first guess at the structure, which DFT may not use (16 atoms): 10 s on 4 vCPUs (AMD EPYC).", "The learned potential PET-OMat, screening and relaxations of candidate slabs, 4 runs: from 43 s (at most 96 atoms, 1 face) to 5.4 min (at most 160 atoms, 4 faces) on 16 vCPUs (AMD EPYC), summing to 11 min.", "r²SCAN relaxation in a fixed cell, 3 runs (spin-polarised, cell with vacuum): from 20 s (16 atoms, 121 k-points, 5 steps) to 2.7 min (80 atoms, 24 k-points, 7 steps) on 16 vCPUs, summing to 4.8 min.", "r²SCAN single point, 6 runs (spin-polarised): from 17 s (16 atoms, 289 k-points, cell with vacuum) to 4.8 min (80 atoms, 48 k-points, cell with vacuum) on 16 vCPUs (AMD EPYC), summing to 11 min.", "Together these used 7.2 vCPU-hours.", "These runs were for 3 cuts of its faces together."]}}